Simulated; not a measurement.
{"formula": "InCrVCl6", "space_group": "P312", "property": "magnetic ground state among collinear orders", "method": {"name": "r²SCAN+U+rVV10 (U = 1 eV on Cr and 1 eV on V)", "program": "dft", "known_error": "On oxides and halides with a U in our tests, it told rightly whether a magnet has a net moment or is an antiferromagnet in 158 of 184, missed measured ordered moments by 0.3 μB on average, and gave an order to 10 of 11 that really have none. Its competing phases and elements may have used any of our builds. Put on one zero, their energies agreed within 0.13 meV per atom in nine of ten, but about one magnetic run in fifty ended in another state."}, "notes": ["The moments are spins alone, and a site's is that within a sphere whose radius is about 0.4 of its atom's shortest bond.", "In our tests on five chlorides and bromides, the gap in r²SCAN with a U was up to 1.5 eV too narrow."], "caution": "Some of these results are doubtful; see the notes after them.", "structure": {"cell": {"a": 6.261, "c": 6.93}, "sites": [["In", "1a", 0, 0, 0], ["Cr", "1d", "1/3", "2/3", 0.5], ["V", "1f", "2/3", "1/3", 0.5], ["Cl", "6l", 0.0132, 0.3692, 0.6968]], "relaxed_in": "r²SCAN+U+rVV10 (U = 1 eV on Cr and 1 eV on V)", "starting_structure": "a calculated one from the Alexandria database"}, "values": {"magnetic_order": "ferromagnetic", "kind_of_order_is_decided_in_this_method": false, "net_moment_μB_per_formula_unit": 6.0, "magnetisation_T": 0.3, "site_moments_μB": {"Cr": 2.83, "V": 2.45}, "list_of_orders": [{"order": "parallel spins", "energy_meV_per_magnetic_atom": 0}, {"order": "spins opposed in none of the Cr–V pairs at 3.61 Å, all of the Cr–Cr pairs at 6.93 Å and none of the Cr–V pairs at 7.23 Å", "energy_meV_per_magnetic_atom": 1.0}, {"order": "spins opposed in 1/3 of the Cr–V pairs at 3.61 Å, all of the Cr–Cr pairs at 6.93 Å and all of the Cr–V pairs at 7.23 Å", "energy_meV_per_magnetic_atom": 7.6}, {"order": "spins opposed in all of the Cr–V pairs at 3.61 Å, all of the Cr–Cr pairs at 6.93 Å and all of the Cr–V pairs at 7.23 Å", "energy_meV_per_magnetic_atom": 24}, {"order": "Cr opposed to V (spins opposed in all of the Cr–V pairs at 3.61 Å, none of the Cr–Cr pairs at 6.93 Å and all of the Cr–V pairs at 7.23 Å)", "energy_meV_per_magnetic_atom": 25}]}, "ground_state": {"method": "r²SCAN+U+rVV10", "program": "dft", "energy_above_hull_meV_per_atom": 43}, "notes_on_the_results": {"notes": ["By their coarse meshes of k-points, the list's energies can be several meV off.", "The magnetic order is undecided, since the lowest states are too close to rank with confidence. One of them has opposed spins and no net moment, and the values are for another.", "This is the lowest state found from ten collinear starts. The list's distances and energies, per Cr or V atom, are from rougher runs with fewer k-points, on the structure relaxed from parallel spins. With the full k-points, and relaxed only where that promised a gain, the best other state lies 0.9 meV per Cr or V atom higher. The gap depends on the order: in r²SCAN+U+rVV10 and on the same k-points, another state, with opposed spins and no net moment, has a gap that is 0.28 eV wider. The list leaves out further states, from +7.8 up."]}}